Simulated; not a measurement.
{"property": "how strain changes a hop's barrier", "host": "C54 TiSi2", "formula": "TiSi2", "defect": "Ni on a site of Ti paired with a vacancy of Ti", "symbol": "Ni_Ti–v_Ti", "method": "Plane-wave PAW DFT, in a supercell of 96 sites with 4×4×4 k-points, Methfessel–Paxton smearing of 0.2 eV and the defect's own symmetry, at 0 K and without vibrations, dispersion or spin–orbit coupling. The starts are the lowest form and the highest saddle of the lowest path for long-range travel that a search with elastic bands had found in r²SCAN, without strain and with an older build. That path keeps the vacancy within 4.9 Å of the guest. PBEsol relaxed the atoms to 0.005 eV/Å without strain, and to 0.01 at each strain of the series. The saddle, to twice those forces, came from a minimum-mode search on 2×2×2 k-points that tested its curvature and order once but not its ends, and was mostly followed by relaxations across that mode and our own Newton steps along it. r²SCAN and RPBE each moved the atoms again, without strain. Each method has its own lattice and elastic constants, and its cutoff's middle is 390 eV in PBEsol, 570 eV in r²SCAN and 390 eV in RPBE. Each relaxed cell was searched for lower electronic states of that symmetry. A strained one starts from the unstrained structure and magnetic order, so another form may come lower under strain. Dipoles come from the stress less the perfect supercell's, averaged over the defect's own symmetry.", "known_error": "This kind missed its check against measurements. The main methods missed five measured migration volumes, all small and four of them in metals, by 93% of their mean size on average, and one in its sign. PBEsol came within 15% on average of ten activation volumes of diffusion in Cu, Ag, Au and Al, but those are mostly the vacancy's formation. Five interstitials' anisotropies at rest in bcc metals came within 4% on average, though four were measured only as one range. No compound or saddle's anisotropy was checked. The k-mesh suits the barrier and the migration volume, in which its error mostly cancels, but is coarse for each state's own relaxation volume and dipole. ", "definitions": "Strain and stress are positive in tension. The conventional cell's a lies along x and its b in the plane of x and y, and tensors are listed as xx, yy, zz, yz, xz and xy. The elastic dipole is minus the formation energy's slope in the strain, with the atoms' chemical potentials fixed. The relaxation volume is that energy's slope in the pressure, where 1 Å³ is 6.24 meV/GPa. It's the crystal's change of volume at a fixed number of sites. An atom's listed neighbours are only its nearest, and may leave out bonds that are over about a tenth longer. So these volumes and the series leave out the new site that a vacancy's atom may take elsewhere, which its formation volume and enthalpy would include. The barrier is the saddle's energy over the lowest form's, which needn't lie beside it, and leaves out the defect's formation. The migration dipole is the saddle's less the mean over the lowest form's orientations, and a positive migration volume means that pressure raises the barrier. Under biaxial strain the crystal is a film on the named plane with a free face, and under uniaxial stress a bar along the named direction with free sides, both by linear elasticity.", "notes": ["In this host the slopes under biaxial strain or uniaxial stress may depend on the k-mesh. In three of eight repeats on a finer k-mesh in non-cubic metals, a single defect's slope under biaxial strain or uniaxial stress moved by 12 to 17%, while its volume held.", "The series changes the barrier by more than the margin at which the search met another saddle on this path, another form and another path's top. No such rival was strained, so at the larger strains this needn't be the barrier to travel.", "Without strain, one such path runs only along one line, or any equivalent one, and the search found none as low that spreads further."], "host_crystal": {"space_group": "Fddd", "a_b_c_Å": {"PBEsol": [4.761, 8.179, 8.499], "r²SCAN": [4.779, 8.228, 8.52], "RPBE": [4.836, 8.321, 8.611]}, "volume_per_atom_Å3": {"PBEsol": 13.79, "r²SCAN": 13.96, "RPBE": 14.44}, "bulk_modulus_GPa": {"PBEsol": 151, "r²SCAN": 147, "RPBE": 133}, "elastic_constants_in_PBEsol_GPa": {"C11": 336, "C12": 31, "C13": 87, "C22": 338, "C23": 27, "C33": 428, "C44": 76, "C55": 111, "C66": 124}}, "lowest_form": {"structure_in_PBEsol": {"point_group_within_0.04_Å": "1", "in_words": "One Ni has 4 Si at 2.45 to 2.51 Å and 1 Si at 2.69 Å, and lies on a site of Ti, which in the perfect crystal has 10 neighbours at a mean 2.66 Å. A site of Ti, which in the perfect crystal has 10 neighbours at a mean 2.66 Å, is empty, with 4 Si at 2.39 to 2.42 Å and 6 Si at 2.69 to 2.78 Å from its middle.", "nearest_atoms_Å": ["Ni 0.59 1.01 1.05", "Si 0.51 -0.38 -3.07", "Si -1.70 -1.65 -3.08", "Si -1.75 -0.43 0.98", "Si 0.51 -1.68 1.00", "Si 1.78 0.34 -0.99", "Si -0.57 1.76 -1.02", "Si -0.58 0.31 3.14", "Si 1.76 1.73 3.15", "Si 1.76 -2.33 -1.08", "Si -2.95 0.33 -1.07", "Si -2.97 -2.38 -1.04", "Si -0.60 -3.76 -1.07"]}, "Bader_charges_and_volumes_in_PBEsol": "Ni -0.28 e and 13.2 Å³; the perfect host's Si -0.54 e and 15.6 Å³; the perfect host's Ti +1.08 e and 10.2 Å³", "elastic_dipole_eV": {"PBEsol": [-13.3, -6.2, -7.5, 1.9, -0.4, 0.6], "r²SCAN": [-14.0, -5.2, -7.9, 1.8, -0.4, 0.5], "RPBE": [-12.1, -4.9, -6.9, 1.6, -0.4, 0.4]}, "relaxation_volume_Å3": {"PBEsol": -9.6, "r²SCAN": -9.8, "RPBE": -9.5}}, "saddle": {"structure_in_PBEsol": {"point_group_within_0.04_Å": "1", "in_words": "One Ni has 8 Si at 2.37 to 2.66 Å, and lies 0.29 Å from a site of Ti, which in the perfect crystal has 10 neighbours at a mean 2.66 Å. One Si has 2 Si at 2.30 Å, 4 Ti at 2.35 to 2.51 Å and 1 Si at 2.58 Å, and lies 0.83 Å from a site of Si, which in the perfect crystal has 10 neighbours at a mean 2.65 Å. One Ti lies between the sites, with 2 Si at 2.35 Å and 3 Si at 2.59 to 2.61 Å. A site of Ti, which in the perfect crystal has 10 neighbours at a mean 2.66 Å, is empty, with 9 Si at 2.34 to 2.81 Å and 1 Si at 3.48 Å from its middle. A site of Ti, which in the perfect crystal has 10 neighbours at a mean 2.66 Å, is empty, with 4 Si at 2.39 to 2.53 Å, 4 Si at 2.72 to 2.82 Å and 2 Si at 3.13 to 3.21 Å from its middle. The host's other largest moves are Si by 0.68 Å.", "nearest_atoms_Å": ["Ni 1.23 3.27 1.14", "Si -0.04 -2.51 -1.36", "Ti 0.01 -0.59 -0.02", "Si -0.05 -4.75 -0.86", "Si -1.34 -2.39 -3.25", "Si -1.12 0.29 -2.90", "Si 1.30 0.90 1.26", "Si 1.07 1.61 -2.94", "Si -0.06 -0.42 3.16", "Si -2.33 -1.71 3.20", "Si -1.29 1.42 1.06", "Si 2.40 3.75 3.26", "Si 2.36 2.36 -0.85", "Si 0.01 3.75 -0.96", "Ti -2.40 -3.18 -0.98", "Si -2.42 -0.49 -0.91", "Ti 1.16 -1.14 -3.08", "Ti 2.36 -3.13 -0.93", "Si 1.19 5.82 1.16", "Si 1.21 -3.91 -3.14"]}, "Bader_charges_and_volumes_in_PBEsol": "Ni -0.37 e and 12.8 Å³; Si -0.63 e and 15.1 Å³; Ti +1.07 e and 11.7 Å³", "elastic_dipole_eV": {"PBEsol": [-7.0, 5.4, 1.4, 3.2, 5.9, 2.9], "r²SCAN": [-7.4, 8.7, 0.8, 2.6, 4.8, 2.8], "RPBE": [-5.8, 6.9, 1.9, 2.5, 5.1, 2.6]}, "relaxation_volume_Å3": {"PBEsol": 0.1, "r²SCAN": 1.3, "RPBE": 1.5}}, "hop": {"largest_moves_between_its_ends": "Ti by (1.2, 2.1, -2.2) Å", "barrier_eV": {"PBEsol": 3.94, "r²SCAN": 3.85, "RPBE": 3.65}, "migration_dipole_eV": {"PBEsol": [6.3, 11.7, 8.9, 3.2, 5.9, 2.9], "r²SCAN": [6.6, 13.9, 8.7, 2.6, 4.8, 2.8], "RPBE": [6.3, 11.8, 8.8, 2.5, 5.1, 2.6]}, "migration_volume_Å3": {"PBEsol": 9.6, "r²SCAN": 11.0, "RPBE": 11.0}, "slopes_of_the_barrier": {"meV_per_%_of_biaxial_strain": {"(0 0 1)": {"PBEsol": -156, "r²SCAN": -183, "RPBE": -157}}, "meV_per_%_of_strain_under_uniaxial_stress": {"[1 0 0]": {"PBEsol": -37, "r²SCAN": -42, "RPBE": -37}}}, "classical_rates_with_an_assumed_prefactor_of_1e13_per_s": {"at_400_°C": {"log10_of_hops_per_s": {"PBEsol": -16.5, "r²SCAN": -15.8, "RPBE": -14.3}, "factor_at_1_GPa_of_pressure": {"PBEsol": 0.35, "r²SCAN": 0.31, "RPBE": 0.31}, "range_of_the_methods_in_decades": 2.2}}}, "agreement_of_the_methods": "Each of the defect's volumes and slopes has 3 methods. Of the 5 that aren't close to zero, they agree on every sign, and their range is a median 13% of the largest size.", "series_in_PBEsol": {"hydrostatic_pressure": {"volume_change_%": [-1.5, 0.0, 1.5], "pressure_GPa": [2.35, 0.0, -2.19], "lowest_form": {"mean_distance_from_Ni_to_its_5_nearest_Si_Å": [2.516, 2.528, 2.541], "mean_distance_from_an_empty_site_of_Ti_to_its_neighbours_Å": [2.585, 2.602, 2.62]}, "saddle": {"mean_distance_from_Ni_to_its_7_nearest_Si_Å": [2.5, 2.508, 2.514], "mean_distance_from_an_empty_site_of_Ti_to_its_neighbours_less_any_that_has_left_its_site_Å": [2.693, 2.708, 2.724]}, "barrier_eV": [4.077, 3.941, 3.804]}, "biaxial_strain_on_(0 0 1)": {"strain_%": [-2.0, -1.0, 0.0, 1.0, 2.0], "stress_GPa": [-7.89, -3.73, 0.0, 3.33, 6.28], "volume_change_per_unit_strain": 1.73, "lowest_form": {"mean_distance_from_Ni_to_its_5_nearest_Si_Å": [2.523, 2.525, 2.528, 2.531, 2.533], "mean_distance_from_an_empty_site_of_Ti_to_its_neighbours_Å": [2.563, 2.582, 2.602, 2.622, 2.643]}, "saddle": {"mean_distance_from_Ni_to_its_7_nearest_Si_Å": [2.507, 2.508, 2.508, 2.506, 2.503], "mean_distance_from_an_empty_site_of_Ti_to_its_neighbours_less_any_that_has_left_its_site_Å": [2.675, 2.692, 2.708, 2.726, 2.741]}, "barrier_eV": [4.191, 4.082, 3.941, 3.769, 3.562]}, "uniaxial_stress_along_[1 0 0]": {"strain_%": [-1.0, 0.0, 1.0], "stress_GPa": [-3.27, 0.0, 3.06], "volume_change_per_unit_strain": 0.73, "lowest_form": {"mean_distance_from_Ni_to_its_5_nearest_Si_Å": [2.535, 2.528, 2.523], "mean_distance_from_an_empty_site_of_Ti_to_its_neighbours_Å": [2.595, 2.602, 2.61]}, "saddle": {"mean_distance_from_Ni_to_its_7_nearest_Si_Å": [2.504, 2.508, 2.512], "mean_distance_from_an_empty_site_of_Ti_to_its_neighbours_less_any_that_has_left_its_site_Å": [2.7, 2.708, 2.718]}, "barrier_eV": [3.974, 3.941, 3.9]}}, "run_times": ["PBEsol relaxation and search for lower states of the perfect supercell, in the DFT code (96 atoms): 91 s on 32 vCPUs (AMD EPYC).", "PBEsol relaxation and search for lower states, in the DFT code (95 atoms): 185 s on 32 vCPUs (AMD EPYC).", "PBEsol relaxations and searches for lower states under strain of the perfect supercell, in the DFT code, 3 runs (96 atoms): 197 to 378 s each on 32 vCPUs (AMD EPYC).", "PBEsol relaxations and searches for lower states under strain, in the DFT code, 3 runs (95 atoms): 482 to 877 s each on 32 vCPUs (Intel Xeon).", "PBEsol saddle search, in the DFT code (95 atoms): 274 s on 32 vCPUs (AMD EPYC).", "PBEsol saddle search and search for lower states, in the DFT code (95 atoms): 289 s on 32 vCPUs (Intel Xeon).", "PBEsol saddle searches and searches for lower states under strain, in the DFT code, 3 runs (95 atoms): 550 to 1,139 s each on 32 vCPUs (Intel Xeon).", "r²SCAN relaxation and search for lower states of the perfect supercell, in the DFT code (96 atoms): 141 s on 32 vCPUs (AMD EPYC).", "r²SCAN relaxation and search for lower states, in the DFT code (95 atoms): 612 s on 32 vCPUs (Intel Xeon).", "r²SCAN saddle search and search for lower states, in the DFT code (95 atoms): 687 s on 32 vCPUs (Intel Xeon).", "RPBE relaxation and search for lower states of the perfect supercell, in the DFT code (96 atoms): 89 s on 32 vCPUs (AMD EPYC).", "RPBE relaxation and search for lower states, in the DFT code (95 atoms): 537 s on 32 vCPUs (Intel Xeon).", "RPBE saddle search and search for lower states, in the DFT code (95 atoms): 172 s on 32 vCPUs (AMD EPYC)."]}